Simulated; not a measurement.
{"formula": "Ca3Cu2Zn4", "space_group": "C2/m", "property": "Bader charges", "method": {"name": "r²SCAN, with Bader's analysis of the density", "program": "our DFT code", "known_error": "In our tests on over 100 crystals, our DFT code's and VASP's mean charges of an element differed by 0.01 e in the median, and by about 0.3 e at most, in perchlorates, where our DFT code's match a calculation with all the electrons."}, "notes": ["Sites are numbered by element in the order of the structure's list, and are given only where an element's atoms differ by 0.05 e or more.", "A Bader charge is not an oxidation state: in a salt it's usually smaller, and in an alloy it also counts how the atoms share the space.", "Our own script averages the atoms' charges, and gives any maximum of the density on a bond between two like atoms of a non-metal or metalloid to those atoms.", "Electrons between the atoms, as in an electride, count as an atom's unless the density has a maximum there."], "values": {"mean_charges_e": {"Ca": 1.36, "Cu": -0.75, "Zn": -0.64}, "charges_of_unlike_sites_e": {"Zn1": -0.49, "Zn2": -0.8}, "mean_basin_volumes_Å3": {"Ca": 14.7, "Cu": 22.1, "Zn": 24.2}}, "structure": {"cell": {"a": 10.277, "b": 4.48, "c": 8.388, "beta": 106.74}, "sites": [["Ca", "2a", 0, 0, 0], ["Ca", "4i", 0.3669, 0, 0.3087], ["Cu", "4i", 0.3322, 0, 0.666], ["Zn", "4i", 0.1042, 0, 0.4258], ["Zn", "4i", 0.2762, 0, 0.9304]], "relaxed_in": "r²SCAN", "starting_structure": "a calculated one from the Alexandria database"}, "ground_state": {"method": "r²SCAN", "program": "our DFT code", "energy_above_hull_meV_per_atom": 46, "magnetic_order": "none"}, "run_times": {"this_property": ["Our DFT code, r²SCAN single point with Bader charges (9 atoms, 480 k-points): 15 s on 16 vCPUs (AMD EPYC)."]}}